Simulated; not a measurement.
{"molecule": "CF3OCF3", "what": "The cross section and rate for the ionisation of bis(trifluoromethyl) ether by electrons, with its polarisability, in the gas", "formula": "C2F6O", "smiles": "FC(F)(F)OC(F)(F)F", "about": "Each species is calculated as one molecule in vacuum, in its lowest form found. Molecules are chosen to fill series, and some have never been made.", "series": ["The ions of fluorinated dimethyl ethers, in the gas"], "method": {"structure": "The lowest form found of the neutral, a singlet, from starts that the learned potential OrbMol-v2 proposed. It was relaxed in ωB97X-D3(BJ), in PySCF.", "cross_section": "The binary-encounter-Bethe (BEB) model of Kim and Rudd (Phys. Rev. A 50, 3954), a formula with no fitted constant, on the binding and kinetic energies of Hartree–Fock orbitals from PySCF 2.15.1. Those are in def2-TZVP. The level with the largest share (98%) of the orbital that ωB97X-D3(BJ)'s ion lacks is moved to ωB97M-V's vertical ionisation energy, as is any that lies above that, and the others keep Hartree–Fock's energies, which are often too deep. The rates depend strongly on those levels, so they're rougher than the peak. It's the total over all the ions that a collision gives, but leaves out excitation followed by autoionisation. Orbitals of like energies are listed together.", "on_G₀W₀'s_levels": "The same sum, on ωB97X-D3(BJ)'s orbitals in that basis, with their binding energies from PySCF's G₀W₀ (density-fitted, by analytic continuation), and with no level moved. Each estimates a band of the photoelectron spectrum, without spin–orbit coupling, though beyond about 20 eV a real band often breaks up into satellites. Levels that DFT puts deeper than 40 eV only keep DFT's energies, and are marked so. A level's make-up is Löwdin's, in the free atoms' orbitals.", "dipole_and_polarisability": "ωB97M-V without its VV10 term, in PySCF, with all electrons in x2c-TZVPPall and diffuse functions. The polarisability is the electronic part alone, from the dipole in small static fields."}, "checks_against_measurements": ["On 13 measured peak cross sections of main-group molecules (etchants, CO2 and halides of Si, Ga, Ge and Sn), BEB on Hartree–Fock's levels is off by a mean of 1.54 Å² (20.6%), and it misses the limits that were set beforehand (20% in values, 50% in their differences, and 85% of those with the right sign). Its mean signed error is -9.8%, and its largest is 3.71 Å². Its differences between related molecules are 38% off, and 10 of the 11 that are clearly not zero have the right sign. On those 13, BEB on G₀W₀'s levels is off by 22.7%, and misses the limits too. On 7 more (alcohols, oxides of nitrogen and C2H2), which are too few to judge, the two are off by 12.5% and 20.6%, or 16.1% and 19.5% with a rough value for SiMe4.", "The rates, and the cross sections away from the peak, aren't checked.", "On 240 measured photoelectron bands up to 20 eV, of 50 small closed-shell molecules with no metal (matched in order), G₀W₀ is off by a mean of 0.24 eV (1.6%) and at most 1.0 eV, which passes the limit of 3% that was set beforehand. On 58 measured first bands of closed shells, many with heavy atoms, G₀W₀ is off by a mean of 0.15 eV (1.3%) and at most 0.5 eV, which passes the limit of 3% that was set beforehand. Radicals' aren't checked.", "On 16 measured polarisabilities (of hydrides, halides, three metallocenes and OsO4), ωB97M-V is off by a mean of 0.31 Å³ (3.6%), which passes the limit of 6% that was set beforehand, as do its trends. Its mean signed error is -2.2%, and its largest is 0.93 Å³. Its differences between related molecules are 11% off, and 23 of the 23 that are clearly not zero have the right sign."], "vertical_ionisation_energy_eV": {"ωB97M-V": 14.1, "PBE0-D3(BJ)": 13.86, "r²SCAN-D4": 13.4, "B2GP-PLYP-D3(BJ)": 14.32, "CCSD(T)": 14.34}, "Hartree–Fock_orbitals_[binding_eV,kinetic_eV,electrons]": [[16.6, 76.8, 2, "moved to the ionisation energy"], [17.5, 77.6, 2], [18.6, 92.5, 6], [19.0, 92.0, 6], [19.3, 89.4, 2], [20.3, 85.2, 6], [20.7, 82.0, 2], [21.7, 80.0, 2], [23.4, 76.6, 4], [24.2, 72.1, 4], [24.9, 69.6, 2], [26.6, 82.9, 2], [28.9, 74.2, 2], [41.0, 77.2, 2], [45.6, 104.7, 8], [48.5, 89.2, 4], [315.7, 436.6, 4], [562.7, 794.3, 2], [717.7, 1013.3, 12]], "BEB_cross_section_Å²": {"15 eV": 0.0294, "20 eV": 0.365, "30 eV": 2.75, "50 eV": 6.2, "70 eV": 7.93, "100 eV": 8.93, "200 eV": 8.66, "500 eV": 5.95, "1000 eV": 3.85}, "its_peak": {"eV": 130, "Å²": 9.14}, "BEB_rate_coefficient_for_Maxwellian_electrons_m³_per_s": {"kT = 2 eV": {"value": 8e-18, "with_the_methods'_highest_and_lowest_ionisation_energies": [7.4e-18, 1.1e-17]}, "kT = 3 eV": {"value": 1.7e-16, "with_the_methods'_highest_and_lowest_ionisation_energies": [1.6e-16, 1.9e-16]}, "kT = 5 eV": {"value": 2.6e-15, "with_the_methods'_highest_and_lowest_ionisation_energies": [2.5e-15, 2.7e-15]}, "kT = 10 eV": {"value": 2.7e-14, "with_the_methods'_highest_and_lowest_ionisation_energies": [2.7e-14, 2.8e-14]}}, "on_G₀W₀'s_levels": {"G₀W₀_levels_[binding_eV,kinetic_eV,electrons,make-up]": [[14.5, 81.2, 2, "68% O 2p, 31% F 2p"], [15.6, 83.1, 2, "49% O 2p, 46% F 2p"], [16.2, 97.0, 4, "100% F 2p"], [16.6, 93.2, 6, "94% F 2p"], [17.2, 87.9, 4, "90% F 2p"], [18.0, 85.0, 6, "97% F 2p"], [18.2, 81.8, 2, "94% F 2p"], [19.2, 79.4, 2, "72% F 2p"], [21.4, 78.6, 4, "74% F 2p"], [22.0, 73.9, 4, "62% F 2p"], [22.7, 72.9, 2, "54% F 2p"], [24.0, 86.2, 2, "62% F 2p"], [26.1, 74.7, 2, "30% O 2p, 25% F 2p"], [34.7, 78.9, 2, "55% O 2s, 27% C 2p"], [39.1, 104.9, 8, "80% F 2s"], [40.9, 87.0, 4, "63% F 2s, 24% C 2s", "DFT's"], [288.8, 436.0, 4, "100% C 1s", "DFT's"], [525.9, 793.7, 2, "100% O 1s", "DFT's"], [675.7, 1012.8, 12, "100% F 1s", "DFT's"]], "BEB_cross_section_Å²": {"15 eV": 0.0153, "20 eV": 0.908, "30 eV": 4.0, "50 eV": 7.93, "70 eV": 9.77, "100 eV": 10.8, "200 eV": 10.2, "500 eV": 6.87, "1000 eV": 4.42}, "its_peak": {"eV": 122, "Å²": 10.9}, "BEB_rate_coefficient_for_Maxwellian_electrons_m³_per_s": {"kT = 2 eV": 1.5e-17, "kT = 3 eV": 3e-16, "kT = 5 eV": 4.1e-15, "kT = 10 eV": 3.8e-14}, "agreement": "Its first level, at 14.47 eV, is 3% above ωB97M-V's vertical ionisation energy. Its peak is 19% above that on Hartree–Fock's levels, and its rate at kT = 3 eV is 80% above theirs."}, "in_ωB97M-V": {"dipole_moment_D": 0.02, "mean_polarisability_Å³": 5.5}, "atoms_in_ωB97X-D3(BJ)_Å": "F 0.000 0.000 0.000; C 1.006 0.211 0.833; F 1.483 -0.958 1.254; F 0.556 0.883 1.889; O 1.945 0.940 0.138; C 3.241 1.008 0.599; F 3.803 2.043 -0.003; F 3.300 1.178 1.918; F 3.923 -0.091 0.288", "run_times": ["ωB97X-D3(BJ) relaxations of a neutral species, with its vibrations, and its single points in four functionals and with spin–orbit coupling, and its ions at that structure, its Hartree–Fock orbitals and its dipole in small fields, in PySCF (9 atoms): 458 s on 8 vCPUs (AMD EPYC).", "ωB97X-D3(BJ) single points of a neutral and its cation, with the neutral's Hartree–Fock orbitals and G0W0 levels, in PySCF (9 atoms): 89 s on 4 vCPUs (AMD EPYC)."]}